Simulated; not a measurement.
{"property": "core-level binding energies and their shifts (XPS)", "surface": "4H-SiC(0001), with one OH on each top Si atom", "species": "BF3 (boron trifluoride), adsorbed whole. Its B is bonded to 1 O of the surface. It accepts 2 hydrogen bonds.", "structure_from": "r²SCAN+rVV10 in our DFT code relaxed it, after a search with a learned potential. It's the lowest structure found in which the adsorbate stays whole, and its reactions, which may lead lower, weren't searched for. In that functional it lies at -0.56 eV from the clean slab and the free adsorbate.", "series": ["Core levels after adsorption of the compounds MF3 on 4H-SiC(0001), with one OH on each top Si atom, changing the central atom M", "Core levels after adsorption of BF3 on hydroxylated (0001) faces of semiconductors, changing the compound"], "slab": "The slab was cut from the bulk crystal, with 4 bilayers and an H-capped back. The lowest bilayer and its H are held. The best arrangements from annealing with the learned potential PET-MAD-S were at most 0.01 eV lower in DFT. Here its cell has 48 C, 48 Si, 24 H, 12 O, B and 3 F in all, on 0.98 nm², which makes 1.02 of the added species per nm². The full, ordered layer is an idealised ending. It ends on a hexagonally stacked bilayer, which is one of this polytype's two sorts of terrace.", "definition": "A binding energy is the energy that takes one electron out of that atom's core shell, with the other electrons relaxed and the nuclei held, as in the main line of an X-ray photoelectron spectrum (XPS). It counts from the clean face's vacuum level, with the substrate's own lines held where they are on the clean face, as spectra are aligned in practice. A measured spectrum counts from the sample's Fermi level, and so lies several eV lower, so it's the distances between the lines here, the substrate's included, that compare with one. A shift is this line less the other, so that a positive one is a higher binding energy. Its initial-state part is the change in the depth of the shell's Kohn–Sham level without a hole, and its final-state part is the rest, which is negative where the hole is better screened. Satellites, multiplets and vibrations are left out.", "method": "Plane-wave PAW DFT in VASP 6.6.1, in r²SCAN, HSE06 and PBEsol, all on that one structure, with a cutoff of 450 eV, real-space projectors, Gaussian smearing of 0.05 eV, the Γ point, and the Coulomb kernel cut off across the vacuum. The PAW files are C, Si_GW, H, O, B and F. Each energy is the difference of two self-consistent total energies, with and without the hole (ΔSCF). The hole is spherical and has no spin, and the rest of the core is frozen. The runs have no spin. The electron leaves the slab. Our own classical correction turns the thin slab, with a hole in every cell, into a thick solid with one hole. It treats the hole as a charge in a layered dielectric (after Komsa and Pasquarello, Phys. Rev. Lett. 110, 095505, 2013), whose permittivity is the slab's own answer to a field in r²SCAN. With a hole the bands' fillings are held, with few or no empty bands, so VASP's warnings of too few bands and of their order are expected. The energy is minimised until a step gains under 3 meV, or for at most 16 steps (twice, if those still gain over 30), in PBEsol from the ground state's orbitals, and then in each other functional from the last one's. That aims at the state which grows out of the ground state, though where the hole pulls an empty level down, electrons can drift into it. Charges are Bader's, from critic2, and count the hole's own. They're only a rough guide to a shift, since a hole makes its atom's basin swell, and the border between two atoms of one element moves easily. So a species' gain of Bader electrons overstates what the hole draws from the slab, most of all where its atom is bonded to the surface. A bond here is a distance within about 0.4 Å of the sum of two covalent radii.", "scale": "The calculation gives only differences, so each functional is made to match one measured line of each element, which no shift depends on: B 1s at 199.98 eV in BCl3 gas (as given by Beach, 1985); F 1s at 694.31 eV in HF gas (as given by Beach, 1985); O 1s at 539.9 eV in H2O gas (as given by Ozaki et al., 2016); C 1s at 290.84 eV in CH4 gas (as given by Wang and Chong, 2025); Si 2p3/2 at 107.1 eV in SiH4 gas (our estimate from the 107.3 eV that Ozaki et al., 2016 give for Si 2p, which we take for the doublet's centre).", "known_errors": "Our lab check was on bare and ended faces of Si, Ge, diamond and SiC, small organic molecules on Si and Ge, and bare III–V faces. r²SCAN missed 31 measured shifts between two lines of one element in one sample by 0.12 eV on average, or 25% of their mean size (HSE06 by 0.12 eV and PBEsol by 0.14 eV), and by 0.6 at most, and had the right sign in 24 of the 25 of 0.2 eV or more. It missed 6 distances between lines of unlike elements by 0.17 eV on average, or 0.06% (HSE06 by 0.16 eV and PBEsol by 0.24 eV), and by 0.3 at most. In a change of those from one species or surface to another it missed by 0.23 eV, or 25% of the changes' mean size. That met our own marks. It had no case like this one, with such a species on this sort of substrate, so these values' errors may be larger. On the molecules by which we chose the PAW files, r²SCAN's shifts differed on average from those of all-electron PySCF, whose whole core relaxes, by 0.10 eV for B (3%; 5 molecules; 0.12 eV in the final-state part alone), 0.03 eV for F (3%; 8 molecules; 0.01 eV in the final-state part alone), 0.03 eV for O (2%; 8 molecules; 0.05 eV in the final-state part alone), 0.05 eV for C (1%; 10 molecules; 0.03 eV in the final-state part alone) and 0.18 eV for Si (7%; 6 molecules; 0.11 eV in the final-state part alone). In tests on a few insulators and semiconductors, a line moved by 0.03 eV on average and 0.16 at most with the holes twice as far apart, at the same coverage (21 holes, in PBEsol); by 0.03 eV on average and 0.10 at most with a thicker slab (9 holes, in PBEsol); by 0.01 eV on average and 0.08 at most with a finer k-mesh (15 holes, in PBEsol); by 0.03 eV on average and 0.13 at most with a cutoff of 600 eV and exact projectors (9 holes, in r²SCAN). Between our thin slabs of one compound, the distance of the substrate's own lines from each other varies by up to about 0.4 eV (0.7 in SrTiO₃). No shift of a surface species from a free molecule was checked against measurements, and such a one also has the error of the face's vacuum level. The lines are for this coverage, and include the field of the species in the other cells. In three PBEsol tests outside metals, a quarter of the coverage moved a line by 0.14 to 0.37 eV, or 14 to 27% of the species' change to the vacuum level. A line also depends on its structure: bonds 0.02 Å shorter moved one molecule's Hf 4f by 0.22 eV.", "substrate": {"about": "Its own lines are of a hole on one atom near the clean slab's middle, which is only 6 Å under its outermost atoms, moved by their initial-state shifts to the mean of that element's atoms there.", "binding_energy_eV": {"Si 2p3/2": {"r²SCAN": 105.33, "HSE06": 105.47, "PBEsol": 105.29}, "C 1s": {"r²SCAN": 287.65, "HSE06": 287.85, "PBEsol": 287.87}}, "electronic_permittivity_in_the_slab's_middle_in_r²SCAN": 6.6, "change_of_the_vacuum_level_from_the_clean_face's_in_r²SCAN_eV": 0.86}, "lines": [{"line": "B 1s", "atom": "B1", "which_is": "B in BF3, bonded to 3 F, and to O of the surface", "atoms_like_it_with_itself": 1, "bond_lengths_ang": {"F": [1.35, 1.37, 1.38], "surface O": [1.63]}, "height_over_the_clean_face's_outermost_heavy_atom_ang": 1.6, "binding_energy_eV": {"r²SCAN": 199.4, "HSE06": 199.32, "PBEsol": 199.25}, "shifts": [{"from": "free BF3's B bonded to 3 F", "eV": {"r²SCAN": -3.51, "HSE06": -3.54, "PBEsol": -3.49}, "initial-state_part_in_r²SCAN_eV": -1.14, "final-state_part_in_r²SCAN_eV": -2.37}], "in_r²SCAN": {"bader_charge_without_and_with_the_hole_e": [2.46, 2.33], "species'_gain_of_bader_electrons_with_the_hole": 0.4, "correction_for_the_hole's_images_already_included_eV": 3.66}}, {"line": "F 1s", "atom": "F2", "which_is": "F in BF3, bonded to B", "atoms_like_it_with_itself": 1, "bond_lengths_ang": {"B": [1.35]}, "height_over_the_clean_face's_outermost_heavy_atom_ang": 2.3, "binding_energy_eV": {"r²SCAN": 691.0, "HSE06": 690.96, "PBEsol": 690.97}, "shifts": [{"from": "free BF3's F bonded to B", "eV": {"r²SCAN": -3.81, "HSE06": -3.85, "PBEsol": -3.81}, "initial-state_part_in_r²SCAN_eV": -2.19, "final-state_part_in_r²SCAN_eV": -1.62}], "in_r²SCAN": {"bader_charge_without_and_with_the_hole_e": [-0.84, 0.01], "species'_gain_of_bader_electrons_with_the_hole": 0.1, "correction_for_the_hole's_images_already_included_eV": 3.84}}, {"line": "F 1s", "atom": "F3", "which_is": "F in BF3, bonded to B", "atoms_like_it_with_itself": 2, "bond_lengths_ang": {"B": [1.37]}, "hydrogen_bonds": ["accepted from O, 1.78 Å from the H"], "height_over_the_clean_face's_outermost_heavy_atom_ang": 1.7, "binding_energy_eV": {"r²SCAN": 691.16, "HSE06": 691.11, "PBEsol": 691.13}, "shifts": [{"from": "free BF3's F bonded to B", "eV": {"r²SCAN": -3.65, "HSE06": -3.7, "PBEsol": -3.65}, "initial-state_part_in_r²SCAN_eV": -1.8, "final-state_part_in_r²SCAN_eV": -1.85}], "in_r²SCAN": {"bader_charge_without_and_with_the_hole_e": [-0.84, -0.02], "species'_gain_of_bader_electrons_with_the_hole": 0.11, "correction_for_the_hole's_images_already_included_eV": 3.72}}, {"line": "O 1s", "atom": "O4", "which_is": "surface O bonded to H and Si, and to B of the species", "atoms_like_it_with_itself": 1, "bond_lengths_ang": {"H": [1.02], "Si": [1.72], "species B": [1.63]}, "hydrogen_bonds": ["donated to O, 1.61 Å from the H"], "height_over_the_clean_face's_outermost_heavy_atom_ang": 0.0, "binding_energy_eV": {"r²SCAN": 537.91, "HSE06": 537.92, "PBEsol": 537.82}, "in_r²SCAN": {"bader_charge_without_and_with_the_hole_e": [-1.54, -0.93], "correction_for_the_hole's_images_already_included_eV": 3.32}}], "agreement_of_the_functionals": {"shifts_whose_sign_they_agree_on": 3, "shifts_whose_sign_they_disagree_on": 0, "their_mean_span": "0.05 eV, or 1% of the shifts' mean size"}, "clean_face's_top_atoms'_binding_energies_in_r²SCAN_eV": ["O bonded to H and Si, 0.0 Å deep: 536.83"], "structure": {"about": "In Å, with z along the outward normal. The atoms with lines are numbered, and the rest of the species and the slab's nearest atoms follow.", "cell_ang": [[10.652, 0.0, 0.0], [-5.326, 9.225, 0.0], [0.0, 0.0, 24.0]], "atoms": ["B1 0.00 0.00 0.00", "F2 -1.17 -0.10 0.68", "F3 0.63 1.21 0.14", "O4 -0.47 -0.14 -1.55", "F 0.86 -1.05 0.23", "H -1.37 -0.60 -1.43", "H 1.94 -1.44 -0.97", "Si -0.26 0.01 -3.26", "H 1.88 1.73 -1.01", "H -0.93 2.79 -1.14", "O -2.76 -1.40 -1.63", "O 2.67 -1.51 -1.61", "O -0.14 3.06 -1.62", "O 2.64 1.64 -1.60", "C -1.13 -1.53 -3.87", "C -1.13 1.55 -3.85", "O -2.82 1.64 -1.61", "O -0.12 -3.14 -1.62", "C 1.52 0.03 -3.80", "H -3.53 -1.02 -1.17", "Si -2.91 -1.50 -3.29", "H -0.91 -3.47 -1.17", "Si -0.24 -3.08 -3.26", "Si -2.91 1.58 -3.25", "H 1.72 -4.24 -1.17"]}, "run_times": ["the ground state of a slab in VASP, in PBEsol and then r²SCAN and then HSE06, with its answer to a field (136 atoms): 1,301 s on 16 vCPUs (AMD EPYC).", "a core hole of a slab in VASP, in PBEsol and then r²SCAN and then HSE06, 4 runs (136 atoms): 490 to 1,433 s each on 16 vCPUs (AMD EPYC, Intel Xeon)."]}